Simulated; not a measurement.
{"formula": "Cu3PSe4", "space_group": "Pmn2_1", "property": "point defect", "of": {"defect": "Cr on Cu's site", "site": ["Cu", "2a", 0, 0.1539, 0]}, "method": {"name": "HSE06 supercell at one k-point, with the atoms held where r²SCAN left them after a search in PBEsol, and corrected for its size", "program": "VASP 6.6.1, with our DFT code for the band gap and the permittivities, our DFT code for the step to the valence-band top, and pydefect 0.10.1 for the correction", "known_error": "Twelve levels of V to Ni in five semiconductors, none an oxide or halide, lay 0.2 eV too near the valence band on average and up to 0.75. Any check of this hybrid's levels against measurement, here or in the notes, used r²SCAN's step from the supercell's highest filled level to the valence-band top. None was repeated with the hybrid's own step, which is used here. That step is calculated in our DFT code, and is taken to be the same in VASP."}, "notes": ["Where Cr has a partly filled d or f shell, its levels are less sure, since its structures and spins are r²SCAN's, and a hybrid too can misplace such a shell.", "Only the nearest neighbours are listed, so longer bonds may be left out.", "The remaining notes are on the crystal's structure and ground state.", "r²SCAN puts Cu's and Ag's filled d levels too high, so such a compound's gap is typically 0.6 to 1.1 eV too narrow, and can close."], "caution": "Some of these results are doubtful; see the notes after them.", "values": {"host_band_gap_eV": 1.06, "stable_charges": [1, 0], "transition_levels": [{"charges": "+1/0", "above_valence_band_eV": 0.2, "below_conduction_band_eV": 0.86}]}, "structure": {"cell": {"a": 7.675, "b": 6.668, "c": 6.377}, "sites": [["Cu", "2a", 0, 0.1539, 0], ["Cu", "4b", 0.2465, 0.3242, 0.4897], ["P", "2a", 0, 0.8275, 0.4989], ["Se", "2a", 0, 0.1453, 0.623], ["Se", "2a", 0, 0.8214, 0.1423], ["Se", "4b", 0.2427, 0.6639, 0.6168]], "relaxed_in": "r²SCAN", "starting_structure": "a measured one from the Crystallography Open Database"}, "ground_state": {"method": "r²SCAN", "program": "our DFT code", "energy_above_hull_meV_per_atom": 0, "magnetic_order": "none"}, "notes_on_the_results": {"notes": ["Charges from +3 to −1 were calculated, in a supercell of 64 atoms whose images lie 12.0 Å apart. There, at one mean-value k-point, away from Γ, VASP relaxed 26 defect structures with PBEsol, and then, with r²SCAN, the best at each charge that the defect held. A relaxation stops, often at its first step in the second functional, once it is predicted to gain under 4 meV more in the first or 8 meV in the second, and that gain is counted. One that runs out of steps may have up to 50 meV left. The size correction (after Kumagai and Oba) uses a static permittivity of 12.3 to 13.1 by axis, from our DFT code's perturbation theory with r²SCAN. That functional gives this crystal a direct gap of only 0.34 eV, so the permittivity is a rough one, from a coarse k-mesh that avoids the points of high symmetry. Of two sites it is on the one that is lowest at a charge of +3, by 0.11 eV in PBEsol. Its other charges were started only there, and on another site its levels may differ.", "VASP then ran HSE06 on three of the defect's structures and on the perfect cell, with the atoms held. Those are the states that were stable in r²SCAN or might become so, and the hybrid hasn't tested any other charge. The valence-band top is the perfect cell's highest level, moved by HSE06's own step from its k-point to the true top, and the gap of 1.1 eV is HSE06's by our DFT code. The step from the perfect cell's highest filled level to the valence-band top is 0.22 eV, by two HSE06 runs in our DFT code on r²SCAN's structures: the perfect supercell at its one k-point, and the crystal's own cell on a k-mesh. Having only one k-point shifts that level, usually downwards through the exact exchange, and counting the step from it cancels that error.", "As the Fermi level rises through the gap, the defect's charge goes from +1 to 0. (+1/0) lies 0.20 eV above the valence-band top and 0.86 eV below the conduction-band bottom. No negative state was found to be stable in the gap (though the crossing (0/−1) lies only 0.37 eV inside the conduction band).", "Counting from the valence-band top, the study from r²SCAN's energies, in the same gap, has no level in the gap.", "At a charge of +1, with four unpaired electrons and 93% of the atoms' spin on one Cr, it has 4 Se at 2.50 to 2.56 Å, where Cu had 4 Se at 2.40 to 2.44 Å. At a charge of 0, with five unpaired electrons and 92% of the atoms' spin on one Cr, it has 4 Se at 2.52 to 2.55 Å, where Cu had 4 Se at 2.40 to 2.44 Å."]}, "run_times": {"this_property": ["Our DFT code, r²SCAN single point (16 atoms, 36 k-points): 10 s on 4 vCPUs (AMD EPYC).", "Our DFT code, HSE06 single point with band energies (16 atoms, 54 k-points, bands at 3 k-points): 4.8 min on 16 vCPUs (AMD EPYC).", "Our DFT code, r²SCAN single point with band energies (16 atoms, 64 k-points, bands at 4 k-points): 28 s on 4 vCPUs (AMD EPYC).", "Our DFT code, r²SCAN DFPT permittivity and Born charges with their ground state (16 atoms, 36 k-points): 5.7 min on 16 vCPUs (AMD EPYC).", "Our DFT code, r²SCAN DFPT Γ-point phonons with their ground state (16 atoms, 36 k-points): 51 min on 16 vCPUs (AMD EPYC).", "pydefect, finite-size charge corrections, 29 runs: 2 to 4 s each on 4 vCPUs (AMD EPYC), summing to 71 s.", "Our DFT code, HSE06 single point of the perfect supercell for the step to the valence-band top (64 atoms, 1 k-point): 22 s on 16 vCPUs (Intel Xeon).", "Our DFT code, HSE06 single point with band edges for the step to the valence-band top (16 atoms, 64 k-points): 30 s on 16 vCPUs (Intel Xeon).", "Its runs, timed or not, include those on the perfect crystal, and the semilocal search for the defect's structures."]}}